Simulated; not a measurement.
{"formula": "Ba2RhH5", "space_group": "I4mm", "property": "effective masses", "method": {"name": "r²SCAN without spin–orbit coupling or phonons, as the bare bands' conductivity masses, averaged over each edge's carriers at 300 K", "program": "The DFT code and BoltzTraP2 26.3.1", "known_error": "We have no test on the edges of a gap that may lie between d levels, whose masses depend strongly on the functional."}, "notes": ["A carrier's mass is the harmonic mean over directions.", "The distance to the next band is the least at one k-point, among the states within 0.1 eV of the edge.", "Coordinates of k are in the reciprocal axes of the conventional cell."], "caution": "Some of these results are doubtful; see the notes after them.", "values": {"electron_mass_mₑ": 0.99, "electron_masses_by_direction_mₑ": {"in the ab plane": 1.3, "along c": 0.65}, "electron_density_of_states_mass_mₑ": 2.4, "effective_density_of_conduction_states_at_300_K_per_cm3": 9.6e+19, "conduction_bottom_at": "zone-boundary point k = (0.5, 0.5, 0.5)", "distance_to_the_next_conduction_band_eV": 0.81, "hole_mass_mₑ": 2.3, "hole_masses_by_direction_mₑ": {"in the ab plane": 1.7, "along c": 7.6}, "hole_density_of_states_mass_mₑ": 5.7, "effective_density_of_valence_states_at_300_K_per_cm3": 3.4e+20, "valence_top_at": "zone-boundary point k = (0.5, 0.5, 0.5)", "distance_to_the_next_valence_band_eV": 2.01}, "structure": {"cell": {"a": 5.635, "c": 8.169}, "sites": [["Ba", "4b", 0, 0.5, 0], ["Rh", "2a", 0, 0, 0.2416], ["H", "2a", 0, 0, 0.017], ["H", "8c", 0.2108, 0.2108, 0.2524]], "relaxed_in": "r²SCAN", "starting_structure": "a calculated one, made by putting other elements into a structure from the Materials Project or the Crystallography Open Database and relaxing it with the learned potential PET-OMat"}, "ground_state": {"method": "r²SCAN", "program": "dft", "energy_above_hull_meV_per_atom": 0, "magnetic_order": "none"}, "notes_on_the_results": {"notes": ["HSE06 puts the conduction bottom at zone-boundary point k = (0, 0, 1), so the electrons' masses may differ from these.", "The remaining notes are on the crystal's structure and ground state.", "At its size, the gap in r²SCAN is typically 20 to 40% too narrow, by our tests, and can be under half the real one."]}, "run_times": {"this_property": ["r²SCAN single point with band energies, 2 runs (8 atoms, 200 k-points): 7 s (bands at 67 k-points) and 8 s (bands at 50 k-points) on 4 vCPUs (AMD EPYC).", "r²SCAN single point with band energies, 4 runs (8 atoms, 200 k-points): from 7 s to 12 s (both of those: bands at 320 k-points) on 16 vCPUs (AMD EPYC), summing to 39 s.", "BoltzTraP2, band interpolation and Boltzmann transport (8 atoms, 2 bands, 561 irreducible k-points): 22 s on 4 vCPUs (AMD EPYC).", "Together these used 13 vCPU-minutes."]}}